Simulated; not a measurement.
{"formula": "InGa3P4", "space_group": "P-43m", "property": "point defect", "of": {"defect": "C on P's site"}, "method": {"name": "r²SCAN supercell at one k-point, searched from several starting structures in PBEsol, corrected for its size, and set against HSE06's band edges", "program": "VASP 6.6.1, with our DFT code for the band edges and the permittivity, and pydefect 0.10.1 for the correction", "known_error": "Twenty-four acceptors' levels were 0.26 eV from measured ones on average, and mostly too deep; formation energies were 0.5 eV off for Schottky and Frenkel pairs, nearly all in halides, and a like calculation of neutral oxygen vacancies was 0.8 eV off."}, "notes": ["Charges from +1 to −1 were calculated, in a supercell of 48 atoms whose images lie 9.6 Å apart. There, at one mean-value k-point, away from Γ, VASP relaxed eight defect structures with PBEsol, and then, with r²SCAN, the best at each charge that the defect held. A relaxation stops, often at its first step in the second functional, once it is predicted to gain under 4 meV more in the first or 8 meV in the second, and that gain is counted. One that runs out of steps may have up to 50 meV left. The size correction (after Kumagai and Oba) uses a static permittivity of 11.9.", "Only the nearest neighbours are listed, so longer bonds may be left out.", "The remaining notes are on the crystal's structure and ground state.", "The gap in r²SCAN is typically 20 to 30% too narrow, by our tests."], "caution": "Some of these results are doubtful; see the notes after them.", "structure": {"cell": {"a": 5.566}, "sites": [["In", "1a", 0, 0, 0], ["Ga", "3c", 0, 0.5, 0.5], ["P", "4e", 0.2602, 0.2602, 0.2602]], "relaxed_in": "r²SCAN", "starting_structure": "an ordered model of a disordered alloy, made by putting other elements into a structure from the Materials Project or the Crystallography Open Database and relaxing it with the learned potential PET-OMat"}, "values": {"host_band_gap_eV": 2.04, "stable_charges": [0, -1], "transition_levels": [{"charges": "0/-1", "above_valence_band_eV": 0.06, "below_conduction_band_eV": 1.99, "kind": "shallow acceptor"}], "formation_energy_with_fermi_level_at_valence_band_top_eV": {"0": 2.67, "-1": 2.73}, "formation_energy_with_fermi_level_in_mid_gap_eV": 1.71, "growth_for_these_energies": {"favours_the_defect": "most", "chemical_potentials_from_elements_at_0_K_eV": {"C": 0.0, "P": -0.76}, "in_equilibrium_with": ["the phases into which the crystal would decompose, in its place", "elemental C", "elemental In", "solid GaP from the Materials Project"]}}, "ground_state": {"method": "r²SCAN", "program": "our DFT code", "energy_above_hull_meV_per_atom": 25, "magnetic_order": "none"}, "repeats": [{"of": "the study of a defect", "report": ["With r²SCAN, our DFT code recomputed the charge states that are stable or nearly so, on VASP's structures, with its own PAW files and elemental energies. The conditions of growth, the permittivity and HSE06's shift of the band edges weren't recomputed. Our DFT code's orbitals weren't examined, so VASP's runs decide which states count, and which of them move with a band edge. VASP's values are in brackets. Counting from the valence-band top, it has (0/−1) shallow, about 0.058 eV from the valence-band top by a hydrogen-like model (shallow, about 0.058 eV from the valence-band top by a hydrogen-like model). The defect's formation energy in mid-gap is 1.72 eV (1.71 eV). A shallow level comes from our DFT code's own mass, but the search for a deeper state wasn't repeated.", "VASP finds no donor level, and the states that our DFT code repeated give none. A shallow level is a hydrogen-like estimate from our DFT code's own mass, and the search for a deeper state wasn't repeated."], "run_times": {"this_calculation": ["Our DFT code, r²SCAN single point, 2 runs (48 atoms, 1 k-point): 12 s and 15 s (charged cell) on 4 vCPUs (AMD EPYC).", "pydefect, finite-size charge corrections: 2 s on 4 vCPUs (Intel Xeon).", "Our DFT code, r²SCAN single point with band energies (8 atoms, 108 k-points, bands at 26 k-points): 8 s on 4 vCPUs (AMD EPYC).", "Together these used 2.5 vCPU-minutes."]}}], "notes_on_the_results": {"notes": ["Aligned by the mean electrostatic potential, HSE06's valence-band top lies 0.25 eV below r²SCAN's, and its conduction-band bottom 0.20 eV above r²SCAN's, whose gap is 1.59 eV with the supercell's settings. Unless it is said below, a deep level stays put while those edges move, so its depth changes by that edge's shift.", "The level (0/−1) is shallow: no deeper state of its hole was found by a search that began in PBEsol, and a hydrogen-like model with a calculated band mass of 0.6 free-electron masses binds it by roughly 0.058 eV.", "At a charge of −1, it has 3 Ga at 2.04 Å and 1 In at 2.21 Å, where P had 3 Ga at 2.38 Å and 1 In at 2.51 Å.", "These energies put the crystal 25 meV per atom above its competing phases of other formulas, which is within the functional's error, so it is taken as level with them, which narrows the chemical potentials' range or fixes them.", "With the Fermi level at the valence-band top, the formation energy is 4.40 eV at a charge of +1. By these runs that charge is never stable, and in a larger cell the defect may not keep it."]}, "run_times": {"this_property": ["Our DFT code, r²SCAN single point (8 atoms, 54 k-points): 6 s on 4 vCPUs (AMD EPYC).", "Our DFT code, HSE06 single point with band energies (8 atoms, 54 k-points, bands at 1 k-point): 13 s on 16 vCPUs (AMD EPYC).", "Our DFT code, r²SCAN single point with band energies (8 atoms, 108 k-points, bands at 4 k-points): 6 s on 4 vCPUs (AMD EPYC).", "Our DFT code, r²SCAN DFPT Γ-point phonons, permittivity and Born charges with their ground state (8 atoms, 5×5×5 k-mesh, 7×7×7 k-mesh for the density and further k-points of its own for the field's response): 20 s on 16 vCPUs (AMD EPYC).", "pydefect, finite-size charge corrections, 7 runs: 2 s each on 4 vCPUs, summing to 14 s.", "Its runs, timed or not, include those on the perfect crystal, and any on an element, but not those behind its hull of competing phases."]}}